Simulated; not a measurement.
{"film": "amorphous In–Ga–Zn oxide (In:Ga:Zn = 1:3:2)", "defect": "one H in an oxygen vacancy", "method": "Plane-wave PAW DFT in VASP 6.6.1, with the potentials In_d, Ga_d_GW, Zn, O and H, at 450 eV, in a periodic amorphous cell of about 72 metal atoms, made self-consistent at the one k-point (¼, ¼, ¼). Each run begins with a rough one in PBEsol, which in a charged cell gives a BRMIX warning, as it starts from neutral atoms. Every run is a single point at a structure that r²SCAN relaxed in our DFT code, in a cell that a learned potential had quenched. A defect's structure is a minimum from a search about one site. It needn't be the lowest there, nor its charge the stable one. The cell has one defect for about 100 O, and a uniform background cancels any charge. Its O are matched to the perfect film's by the least movement, which also names any vacant site, and a distance from the defect is from the nearest of that site and its H. r²SCAN and LAK are meta-GGAs, and HSE06 is a screened hybrid. A quadrupole coupling, as NMR sees it, is C_Q = eQV_zz/h, where V_zz is the largest principal value in size of the electric field gradient at the nucleus, with the atoms at rest and no spin. η is that tensor's asymmetry, from 0 to 1, and near 1 the sign of C_Q means little. Q is 2.85783 for ²H, −25.58 for ¹⁷O, 772 for ¹¹⁵In, 107 for ⁷¹Ga and 122 for ⁶⁷Zn, in mb (Pyykkö, Mol. Phys. 116, 1328, 2018), the last good to 8%. The cores are frozen, so their polarisation is left out. The atoms described are any H, any hydroxyl's O, the nearest metal to any H on metal and, where electrons are trapped, the nearby metal or pair of metals whose spheres gain most s electrons in r²SCAN. Beside an H, those must also match the metals that hold the electrons in our DFT code. If that leaves no O or no metal, the most changed one is added, which is that within 4 Å whose 1s level the defect moves most, up or down. In, Ga and Zn count as bonded to O within 2.65, 2.35 and 2.5 Å, and to H within 2.45, 2.2 and 2.25, and H to O within 1.3.", "film's_making": "The film is modelled by 8 cubic, periodic and stoichiometric cells of 168 atoms, with no surface and no hydrogen of their own. A learned potential cooled each from a melt, at 10 K/ps from 1,900 to 700 K, at no pressure. r²SCAN relaxed the cells to zero pressure, though a cube keeps a shear stress of about 1 GPa, and aged them: it put a vacancy (neutral, and +2) or a proton at each O, or a hydride beside each metal atom, relaxed, undid that and relaxed again, and kept any form that was over 0.04 eV lower with no O–O or metal–metal bond. A wider search can still find lower ones. A sputtered or ALD film isn't made so, and its structure may differ.", "known_errors": "Against PySCF's r²SCAN with all electrons in 11 small molecules, the gradients at In, Ga and Zn were on average 10 to 12% too small with the usual potentials, and 2 to 4% with semicore ones, which free the next s and p shells. With either they were about 4% too small at O, and 3% too large at H. In four cells of amorphous InGaZnO₄, semicore potentials raised In's by 10%, Ga's by 9% and Zn's by 4%. No value here is corrected for that. In five defects' cells with the usual potentials, a cutoff of 600 eV or four k-points moved an element's in r²SCAN by under 1% on average. No larger cell was tried, and no second code has repeated a film.", "lab_check": "Against seven measured couplings of Zn, Ga and O in crystalline oxides and hydroxides, r²SCAN's median miss was 20%, which misses our bar of 15%, LAK's 20% and HSE06's 18%. r²SCAN's were 20 to 26% too small at three Ga, 43% at the one Zn, and up to 17% too large at three O. With semicore potentials, which we tried afterwards, its median miss was 18%. We found none at In or H, or in a film.", "series": "Quadrupole couplings: single H atoms in oxygen vacancies in amorphous In–Ga–Zn oxide (In:Ga:Zn = 1:3:2)", "cell": {"name": "cell 8, site 108, from a later search", "atoms_with_no_defect": "In12 Ga36 Zn24 O96", "side_Å": 12.84, "film's_density_g/cm³": 5.48}, "charge": "−1", "hydrogen_is": "H on metal", "metals_about_the_vacant_site_in_the_perfect_film": "GaZn3", "atoms_within_4_Å_of_the_defect_or_described_below,_by_their_numbers_in_this_cell,_xyz_in_Å": "the vacant site: 2.01 1.58 -0.24; H 167: 0.00 0.00 0.00; Ga 28: 3.07 1.78 0.74; Zn 60: 0.32 1.48 0.45; Zn 71: 1.64 3.02 -0.97; Ga 13: -1.21 -0.69 -1.20; O 100: -1.76 -1.45 0.38; O 160: -0.03 0.08 -2.37; O 151: 0.06 0.74 2.42; Zn 57: -0.84 -1.20 2.06; O 121: 2.94 0.00 1.54; O 155: 4.31 0.14 -0.57; Zn 59: 1.63 -0.66 -2.19; O 99: 1.68 2.53 -2.87; O 72: 2.01 -1.91 -0.73; O 149: -0.40 3.13 -0.49; O 131: 4.60 2.93 0.31; O 104: 2.66 2.26 2.62; O 117: 2.32 4.84 -0.42; Ga 34: 3.43 -1.33 0.33; O 105: -2.84 0.14 -1.73; Ga 19: 1.92 0.53 2.97; O 90: -1.21 -2.41 -2.20; O 77: 0.82 -1.99 2.78; Ga 17: 4.13 4.60 -0.48; O 154: 3.22 -0.37 -3.20; O 106: -3.25 1.98 0.73; Zn 65: 0.12 1.40 -3.75; O 125: 0.02 3.59 2.59", "about_this_form": ["Its H is bonded as at charge +1, and metals nearby trap the two further electrons. Except in Ga-rich films with no In, such forms nearly always lie over their site's form at +1 in HSE06, even with the Fermi level at the conduction edge."], "nuclei": [{"nucleus": "²H of atom 167", "is": "an H on metal", "neighbours_(and_how_many_O_each_metal_has)": "Zn at 1.58 Å (2 O), Ga at 1.83 Å (4 O); nearest O at 2.31 and 2.37 Å", "C_Q_MHz": {"r²SCAN": 0.078, "LAK": 0.08, "HSE06": 0.08}, "η": {"r²SCAN": 0.18, "LAK": 0.18, "HSE06": 0.2}}, {"nucleus": "¹⁷O of atom 160", "is": "the most changed O within 4 Å", "neighbours_(and_how_many_O_each_metal_has)": "Zn at 1.83 Å (4 O), Ga at 1.83 Å (4 O), Zn at 1.92 Å (4 O)", "from_the_defect_Å": 2.37, "in_the_perfect_film": "Ga at 1.81 Å (4 O), Zn at 1.99 Å (4 O), Zn at 2.14 Å (4 O), Zn at 2.17 Å (4 O)", "moved_from_there_Å": 0.82, "in_the_perfect_film_in_r²SCAN": {"C_Q_MHz": 3.67, "η": 0.76}, "C_Q_MHz": {"r²SCAN": 5.67, "LAK": 5.32, "HSE06": 5.82}, "η": {"r²SCAN": 0.52, "LAK": 0.53, "HSE06": 0.53}}, {"nucleus": "⁶⁷Zn of atom 60", "is": "the nearest metal to an H on metal", "neighbours": "O at 2.03 and 2.11 Å; H at 1.58 Å; nearest metal Zn at 2.48 Å", "from_the_defect_Å": 1.58, "in_the_perfect_film": "O at 1.99, 2.00, 2.04 and 2.14 Å; nearest metal Zn at 2.76 Å", "moved_from_there_Å": 0.29, "in_the_perfect_film_in_r²SCAN": {"C_Q_MHz": 14.5, "η": 0.72}, "C_Q_MHz": {"r²SCAN": -24.8, "LAK": -25.0, "HSE06": -25.6}, "η": {"r²SCAN": 0.61, "LAK": 0.58, "HSE06": 0.56}}, {"nucleus": "⁷¹Ga of atom 28", "is": "a metal with a share of the trapped electrons", "neighbours": "O at 1.95, 1.95 and 1.98 Å; nearest metal Zn at 2.56 Å", "from_the_defect_Å": 1.46, "in_the_perfect_film": "O at 1.89, 1.91, 1.94, 1.96 and 2.08 Å; nearest metal Ga at 2.79 Å", "moved_from_there_Å": 0.56, "s_electrons_gained_in_r²SCAN": 0.12, "in_the_perfect_film_in_r²SCAN": {"C_Q_MHz": 11.0, "η": 0.88}, "C_Q_MHz": {"r²SCAN": 17.6, "LAK": 18.4, "HSE06": 18.1}, "η": {"r²SCAN": 0.72, "LAK": 0.73, "HSE06": 0.73}}, {"nucleus": "⁶⁷Zn of atom 71", "is": "a metal with a share of the trapped electrons", "neighbours": "O at 1.96, 2.02 and 2.10 Å; nearest metal Zn at 2.48 Å", "from_the_defect_Å": 1.66, "in_the_perfect_film": "O at 1.92, 1.94, 1.99 and 2.06 Å; nearest metal Zn at 2.76 Å", "moved_from_there_Å": 0.34, "s_electrons_gained_in_r²SCAN": 0.06, "in_the_perfect_film_in_r²SCAN": {"C_Q_MHz": -18.1, "η": 0.76}, "C_Q_MHz": {"r²SCAN": 15.5, "LAK": 16.2, "HSE06": 16.0}, "η": {"r²SCAN": 0.93, "LAK": 0.89, "HSE06": 0.91}}], "other_atoms_within_4_Å": {"columns": "the atom (and its neighbours), its distance from the defect in Å, C_Q in MHz in the perfect film in r²SCAN, the same here in r²SCAN, LAK and HSE06, and η here in r²SCAN", "rows": ["Ga 13 (4 O and 1 H, was 4 O) 1.83 -16.2 -32.2 -32.5 -34.0 0.33", "O 100 (GaZn2) 2.31 4.92 4.67 4.25 4.86 0.30", "O 151 (Ga2Zn2) 2.53 2.49 1.65 1.57 1.78 0.91", "Zn 57 (4 O) 2.53 24.6 21.5 21.9 22.1 0.93", "O 121 (Ga3) 2.55 -3.53 4.02 3.71 4.25 0.61", "O 155 (InGaZn, was InGa2Zn) 2.73 2.29 1.41 1.31 -1.43 0.94", "Zn 59 (4 O) 2.81 -16.6 39.5 40.2 40.3 0.70", "O 99 (InZn3) 2.81 -2.66 3.03 2.91 3.14 0.48", "O 72 (Ga2Zn) 2.87 -4.24 -4.03 -3.83 -4.19 0.88", "O 149 (GaZn3) 2.88 -2.87 4.00 3.71 4.13 0.77", "O 131 (Ga3Zn) 2.96 2.85 3.00 2.85 3.10 0.59", "O 104 (Ga2Zn) 3.00 3.57 2.87 2.72 2.97 0.69", "O 117 (Ga2Zn) 3.28 5.98 5.84 5.51 6.01 0.51", "Ga 34 (5 O) 3.28 6.5 -10.6 -10.7 -11.0 0.79", "O 105 (InGa2) 3.33 3.68 4.39 4.05 4.64 0.44", "Ga 19 (4 O) 3.38 -22.3 -22.5 -22.5 -23.3 0.26", "O 90 (Ga3) 3.48 5.53 5.52 5.23 5.70 0.18", "O 77 (InGaZn) 3.52 4.75 5.01 4.81 5.18 0.36", "Ga 17 (4 O) 3.70 -17.7 -17.9 -17.9 -18.7 0.81", "O 154 (InGaZn2) 3.75 2.61 -1.51 -1.53 -1.49 0.94", "O 106 (Ga2Zn) 3.87 3.40 3.78 3.57 3.91 0.15", "Zn 65 (4 O) 3.99 -25.0 23.6 24.0 24.3 0.77", "O 125 (Ga2Zn) 4.00 5.99 5.83 5.45 6.01 0.37"]}, "run_times": ["r²SCAN ground state, with core levels and field gradients, in VASP, 2 runs (168 atoms): 898 to 995 s each on 16 vCPUs (AMD EPYC, Intel Xeon).", "LAK ground state, with core levels and field gradients, in VASP (168 atoms): 745 s on 16 vCPUs (AMD EPYC).", "HSE06 ground state, with core levels and field gradients, in VASP (168 atoms): 3,612 s on 16 vCPUs (AMD EPYC)."]}